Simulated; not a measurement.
{"formula": "RbNdW2O8", "space_group": "C2/c", "property": "electric field gradients and quadrupole couplings", "method": {"name": "r²SCAN", "program": "our DFT code", "known_error": "In our tests on 74 crystals, 83 quadrupole couplings of various elements lay typically 10% from the measured ones, and within 25% four times in five, though small ones can be far off."}, "notes": ["The gradients are for atoms at rest. Vzz is the tensor's principal value of largest size. A coupling is the size of eQVzz/h, for the isotope's tabulated quadrupole moment Q (Stone, IAEA, INDC(NDS)-0833, 2021). A site's number counts its element's sites in the structure's order.", "Spin–orbit coupling is left out, which can move the gradients at and beside W. In our tests it moved some heavy elements' by next to nothing, and Bi's in Bi₂Se₃ by over half.", "We haven't compared a gradient at W with measurement, so the known error doesn't cover it.", "Any hyperfine field from the 4f moments of Nd is left out.", "The remaining notes are on the crystal's structure and ground state.", "Nd is calculated as trivalent, with its 4f electrons held in the core, so their moment and levels are left out. Its PAW file is pslibrary's, regenerated with an added f projector that was set by agreement with VASP.", "The gap in r²SCAN is usually too narrow, but the 4f levels that are left out, above all Pr's and Tb's, can really lie inside a wide gap, and make the real one narrower still.", "The ground state's values with spin–orbit coupling are our DFT code's without it, plus the changes that VASP finds in r²SCAN, since our DFT code can't add it with our PAW files that hold 4f electrons in the core."], "values": {"sites": {"Rb": {"Vzz_1e21_V_per_m2": 2.11, "asymmetry": 0.56, "Vzz_axis": "at 79° to its shortest bond (to O)", "isotope": "87Rb", "quadrupole_coupling_size_MHz": 6.82, "highest_NQR_line_MHz": 3.59}, "Nd": {"Vzz_1e21_V_per_m2": null}, "W": {"Vzz_1e21_V_per_m2": 32.3, "asymmetry": 0.72}, "O1": {"Vzz_1e21_V_per_m2": -2.43, "asymmetry": 0.78, "isotope": "17O", "quadrupole_coupling_size_MHz": 1.5, "highest_NQR_line_MHz": 0.412}, "O2": {"Vzz_1e21_V_per_m2": -2.06, "asymmetry": 0.36, "isotope": "17O", "quadrupole_coupling_size_MHz": 1.28, "highest_NQR_line_MHz": 0.373}, "O3": {"Vzz_1e21_V_per_m2": 2.66, "asymmetry": 0.29, "isotope": "17O", "quadrupole_coupling_size_MHz": 1.65, "highest_NQR_line_MHz": 0.487}, "O4": {"Vzz_1e21_V_per_m2": -2.97, "asymmetry": 0.61, "isotope": "17O", "quadrupole_coupling_size_MHz": 1.84, "highest_NQR_line_MHz": 0.519}}}, "structure": {"cell": {"a": 10.822, "b": 10.681, "c": 7.685, "beta": 130.58}, "sites": [["Rb", "4e", 0, 0.1974, 0.25], ["Nd", "4e", 0, 0.7729, 0.25], ["W", "8f", 0.1921, 0.4992, 0.7325], ["O", "8f", 0.0249, 0.3947, 0.9757], ["O", "8f", 0.132, 0.0751, 0.6926], ["O", "8f", 0.1869, 0.4302, 0.4366], ["O", "8f", 0.2326, 0.1563, 0.137]], "relaxed_in": "r²SCAN", "starting_structure": "a calculated one from the Materials Project"}, "ground_state": {"method": "r²SCAN", "program": "our DFT code", "energy_above_hull_meV_per_atom": 0, "magnetic_order_without_4f_moments": "none"}, "notes_on_the_results": {"notes": ["In 10²¹ V/m², Vzz comes out as +8.72 (asymmetry 0.69) at Nd. That isn't given as a value, since the 4f electrons are frozen as a round shell, which leaves out their own gradient."]}, "run_times": {"this_property": ["Our DFT code, r²SCAN single point with electric field gradients (24 atoms, 5×5×5 k-mesh): 12 s on 16 vCPUs (AMD EPYC)."]}}